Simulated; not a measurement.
{"formula": "Cs3InBi2", "space_group": "Ibam", "property": "effective masses", "method": {"name": "r²SCAN+rVV10 without spin–orbit coupling or phonons, as the bare bands' conductivity masses, averaged over each edge's carriers at 300 K", "program": "The DFT code and BoltzTraP2 26.3.1"}, "notes": ["A carrier's mass is the harmonic mean over directions.", "The distance to the next band is the least at one k-point, among the states within 0.1 eV of the edge.", "Spin–orbit coupling on its heavy atoms can change the masses markedly.", "Coordinates of k are in the reciprocal axes of the conventional cell.", "The remaining notes are on the crystal's structure and ground state.", "The ground state's two gaps alone don't show whether spin–orbit coupling has inverted the bands.", "Without spin–orbit coupling, the gap in r²SCAN+rVV10 of a compound of Pb, Bi or Po can be far wider than the real one, as it is in PbTe and Bi₂Te₃.", "With spin–orbit coupling a gap in r²SCAN+rVV10 is usually too narrow, unless the bands are inverted, so it needn't be nearer the real one than the gap without."], "caution": "Some of these results are doubtful; see the notes after them.", "values": {"electron_mass_mₑ": 0.15, "electron_masses_by_direction_mₑ": {"along a": 0.14, "along c": 0.14, "along b": 0.18}, "electron_density_of_states_mass_mₑ": 0.14, "effective_density_of_conduction_states_at_300_K_per_cm3": 1.3e+18, "conduction_bottom_at": "Γ", "distance_to_the_next_conduction_band_eV": 0.8, "hole_mass_mₑ": 1.5, "hole_masses_by_direction_mₑ": {"along a": 1.1, "along c": 1.2, "along b": 4.8}, "hole_density_of_states_mass_mₑ": 2.4, "effective_density_of_valence_states_at_300_K_per_cm3": 9.3e+19, "valence_top_at": "near k = (0, 0.5, 0)", "distance_to_the_next_valence_band_eV": 0.03}, "structure": {"cell": {"a": 9.006, "b": 16.504, "c": 7.787}, "sites": [["Cs", "4a", 0, 0, 0.25], ["Cs", "8j", 0.2205, 0.3311, 0], ["In", "4b", 0.5, 0, 0.25], ["Bi", "8j", 0.1806, 0.5977, 0]], "relaxed_in": "r²SCAN+rVV10", "starting_structure": "a calculated one from the Alexandria database"}, "ground_state": {"method": "r²SCAN+rVV10", "program": "dft", "energy_above_hull_meV_per_atom": 16, "magnetic_order": "none"}, "notes_on_the_results": {"notes": ["Spin–orbit coupling may invert these bands, which would make these masses false."], "on_the_method": {"known_error": "Spin–orbit coupling takes much of this crystal's gap, so these masses can be far off, which our tests don't cover."}}, "run_times": {"this_property": ["r²SCAN+rVV10 single point with band energies, 6 runs (12 atoms, 48 k-points): from 10 s (bands at 22 k-points) to 28 s (bands at 255 k-points) on 16 vCPUs, summing to 2.1 min.", "r²SCAN+rVV10 single point with band energies (12 atoms, 48 k-points, bands at 1 k-point): 18 s on 4 vCPUs (Intel Xeon).", "BoltzTraP2, band interpolation and Boltzmann transport (12 atoms, 5 bands, 455 irreducible k-points): 8 s on 4 vCPUs (AMD EPYC).", "Together these used 36 vCPU-minutes."]}}